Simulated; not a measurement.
{"formula": "Mg2(SeO3)F2", "space_group": "Pnma", "property": "point defect", "of": {"defect": "S on F's site"}, "method": {"name": "HSE06 supercell at one k-point, with the atoms held where r²SCAN left them after a search in PBEsol, and corrected for its size", "program": "VASP 6.6.1, with our DFT code for the band gap and the permittivities, and pydefect 0.10.1 for the correction", "known_error": "Only two deep acceptors' levels were checked, which were 0.06 and 0.13 eV deeper than measured; it binds localised holes less deeply than our study in r²SCAN, by up to 2 eV in the widest gaps."}, "notes": ["Charges from +3 to −1 were calculated, in a supercell of 128 atoms whose images lie 12.4 Å apart. There, at one mean-value k-point, away from Γ, VASP relaxed 16 defect structures with PBEsol, and then, with r²SCAN, the best at each charge that the defect held. A relaxation stops, often at its first step in the second functional, once it is predicted to gain under 4 meV more in the first or 8 meV in the second, and that gain is counted. One that runs out of steps may have up to 50 meV left. The size correction (after Kumagai and Oba) uses a static permittivity of 5.6 to 7.3 by axis.", "Only the nearest neighbours are listed, so longer bonds may be left out.", "The remaining notes are on the crystal's structure and ground state.", "The gap in r²SCAN is typically 20 to 30% too narrow, by our tests."], "caution": "Some of these results are doubtful; see the notes after them.", "structure": {"cell": {"a": 7.156, "b": 10.107, "c": 5.193}, "sites": [["Mg", "8d", 0.0938, 0.0629, 0.2469], ["Se", "4c", 0.3193, 0.25, 0.8477], ["O", "4c", 0.163, 0.25, 0.1027], ["O", "8d", 0.0407, 0.621, 0.4273], ["F", "8d", 0.159, 0.5417, 0.9251]], "relaxed_in": "r²SCAN", "starting_structure": "a guess, made by putting other elements into another crystal's structure, and relaxing or resizing it with learned potentials"}, "values": {"host_band_gap_eV": 6.81, "stable_charges": [3, 2, 1, 0, -1], "transition_levels": [{"charges": "+3/+2", "above_valence_band_eV": 0.86, "below_conduction_band_eV": 5.95}, {"charges": "+2/+1", "above_valence_band_eV": 1.33, "below_conduction_band_eV": 5.48}, {"charges": "+1/0", "above_valence_band_eV": 2.27, "below_conduction_band_eV": 4.54}, {"charges": "0/-1", "above_valence_band_eV": 3.21, "below_conduction_band_eV": 3.6}]}, "ground_state": {"method": "r²SCAN", "program": "our DFT code", "energy_above_hull_meV_per_atom": 0, "magnetic_order": "none"}, "notes_on_the_results": {"notes": ["VASP then ran HSE06 on five of the defect's structures and on the perfect cell, with the atoms held. Those are the states that were stable in r²SCAN or might become so, and the hybrid hasn't tested any other charge. The valence-band top is the perfect cell's highest level, moved by r²SCAN's step from its k-point to the true top, and the gap of 6.8 eV is HSE06's by our DFT code.", "As the Fermi level rises through the gap, the defect's charge goes from +3 to +2, then +1, then 0, then −1. (+3/+2) lies 0.86 eV above the valence-band top and 5.95 eV below the conduction-band bottom. (+2/+1) lies 1.33 eV above the valence-band top and 5.48 eV below the conduction-band bottom. (+1/0) lies 2.27 eV above the valence-band top and 4.54 eV below the conduction-band bottom. (0/−1) lies 3.21 eV above the valence-band top and 3.60 eV below the conduction-band bottom.", "Counting from the valence-band top, the study from r²SCAN's energies, in the same gap, has (+3/+2) at 0.88 eV; (+2/+1) at 1.37 eV; (+1/0) unsettled at 1.66 eV; (0/−1) at 3.74 eV. That study's energy at a charge of 0 isn't plain r²SCAN's, whose self-interaction tends to spread a carrier. The trapped hole's energy is taken from its orbital, as calculated in the same structure without that carrier.", "At a charge of −1, it has 3 Mg at 2.26 to 2.33 Å and 1 Se at 2.71 Å, where F had 3 Mg at 2.02 Å, and lies 0.5 Å off the site. At a charge of 0, with one unpaired electron and 67% of the atoms' spin on one S, it has 3 Mg at 2.31 to 2.39 Å and 1 Se at 2.70 Å, where F had 3 Mg at 2.02 Å, and lies 0.5 Å off the site. At a charge of +1, it has 1 O at 1.72 Å, where F had 3 Mg at 2.02 Å (of which 3 Mg are now 2.36 to 3.32 Å away), and lies 1.4 Å off the site. At a charge of +2, with one unpaired electron and 56% of the atoms' spin on one S, it has 1 O at 1.61 Å, where F had 3 Mg at 2.02 Å (of which 3 Mg are now 2.48 to 3.61 Å away), and lies 1.7 Å off the site, and one Se atom has moved 0.9 Å away from the defect's site. At a charge of +3, it has 1 O at 1.55 Å, where F had 3 Mg at 2.02 Å (of which 3 Mg are now 2.62 to 3.73 Å away), and lies 1.8 Å off the site, and one Se atom has moved 0.9 Å away from the defect's site.", "At a charge of +3, HSE06 leaves a force of 0.9 eV/Å, net of any in the perfect cell, on an atom, so that state might gain up to some tenths of an eV by relaxing. With self-interaction taken out, the study in r²SCAN traps a hole 3.74 eV from the valence-band top, at a charge of 0. Methods can differ by half an eV or more on such a carrier, even on one structure.", "In the study in r²SCAN, the last hole at a charge of +3 is bound hardly more deeply, if at all, than one that traps itself in the perfect crystal, which gains 0.90 eV with its self-interaction avoided. So it may belong or pass to the host, and that charge may not be stable. HSE06 often makes so wide a gap too narrow, by a few tenths of an eV or, in the widest, by over 2 eV, so levels may lie further from one edge or both than is given, and one just inside the true gap may be missed."]}, "run_times": {"this_property": ["Our DFT code, r²SCAN single point (32 atoms, 36 k-points): 8 s on 4 vCPUs (AMD EPYC).", "Our DFT code, HSE06 single point with band energies (32 atoms, 18 k-points, bands at 4 k-points): 2.4 min on 16 vCPUs (Intel Xeon).", "Our DFT code, r²SCAN single point with band energies (32 atoms, 64 k-points, bands at 4 k-points): 14 s on 16 vCPUs (Intel Xeon).", "Our DFT code, r²SCAN DFPT Γ-point phonons, permittivity and Born charges with their ground state (32 atoms, 36 k-points, further k-points of its own for the field's response): 78 s on 16 vCPUs (AMD EPYC).", "pydefect, finite-size charge corrections, 28 runs: 2 to 6 s each on 4 vCPUs (AMD EPYC), summing to 94 s.", "Its runs, timed or not, include those on the perfect crystal, and the semilocal search for the defect's structures."]}}